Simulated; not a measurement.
{"formula": "HfZr2Ni2Pd2As4", "space_group": "Pm", "property": "relaxed structure and formation energy", "method": {"name": "r²SCAN", "program": "dft", "known_error": "On compounds other than oxides and halides in our tests, it missed measured formation enthalpies by 0.06 eV per atom and volumes by 1.6% on average. Its competing phases and elements may have used any of our builds. Put on one zero, their energies agreed within 0.13 meV per atom in nine of ten, but about one magnetic run in fifty ended in another state."}, "notes": ["A learned potential took the relaxation's first steps, and DFT finished it. No distortion of lower symmetry was looked for, except any that an order of spins or orbitals brings, so the crystal may be unstable against one.", "The values with spin–orbit coupling rest on a further run, with no atom moved. All the others leave it out.", "The hull is built from a list of measured and predicted phases of these elements, in the same method. Most of those were relaxed by a learned potential and then loosely by DFT, which in a few left the potential's cell as it was.", "In our tests the cohesive energies of 22 transition metals missed by 0.4 eV per atom on average, and a compound carries its elements' errors in proportion.", "The states at the Fermi level are averaged over about 0.1 eV.", "A label such as Zr1 counts that element's sites, in the structure's order.", "The formation energy is relative to hcp Hf, ω-Zr (lower in r²SCAN than its usual form), ferromagnetic fcc Ni, fcc Pd (ferromagnetic in r²SCAN, unlike the real metal; the moments lower that metal by about 10 meV per Pd atom) and black As (not its usual form).", "Our list of phases has no other structure of this formula, so none was compared."], "structure": {"cell": {"a": 6.55, "b": 3.848, "c": 7.519, "beta": 91.09}, "sites": [["Hf", "1a", 0, 0, 0], ["Zr", "1b", 0.0624, 0.5, 0.3763], ["Zr", "1b", 0.5583, 0.5, 0.5008], ["Ni", "1a", 0.3743, 0, 0.247], ["Ni", "1a", 0.8999, 0, 0.6312], ["Pd", "1b", 0.1643, 0.5, 0.7561], ["Pd", "1b", 0.6821, 0.5, 0.1149], ["As", "1a", 0.2806, 0, 0.5615], ["As", "1a", 0.7703, 0, 0.3227], ["As", "1b", 0.2915, 0.5, 0.0751], ["As", "1b", 0.7718, 0.5, 0.7967]], "relaxed_in": "r²SCAN", "before_relaxation": {"source": "a calculated one from the Open Quantum Materials Database", "space_group": "Pm", "cell": {"a": 6.589, "b": 3.863, "c": 7.597, "beta": 90.81}, "sites": [["Hf", "1a", 0, 0, 0], ["Zr", "1b", 0.067, 0.5, 0.3736], ["Zr", "1b", 0.5625, 0.5, 0.501], ["Ni", "1a", 0.3789, 0, 0.2441], ["Ni", "1a", 0.8974, 0, 0.6312], ["Pd", "1b", 0.1618, 0.5, 0.7543], ["Pd", "1b", 0.6799, 0.5, 0.1171], ["As", "1a", 0.2832, 0, 0.559], ["As", "1a", 0.7754, 0, 0.3223], ["As", "1b", 0.2918, 0.5, 0.0705], ["As", "1b", 0.7686, 0.5, 0.7994]]}}, "values": {"formation_energy_eV_per_atom": -0.855, "energy_above_hull_meV_per_atom": 36, "cohesive_energy_eV_per_atom": 5.1, "band_gap_eV": 0.0, "states_at_fermi_level_per_eV_per_atom": 0.11, "unenhanced_sommerfeld_coefficient_mJ_per_K2_per_mol_of_atoms": 0.27, "density_g_per_cm3": 8.68, "volume_Å3_per_atom": 17.22, "magnetic_order": "none", "formation_energy_with_spin_orbit_eV_per_atom": -0.854, "band_gap_with_spin_orbit_eV": 0.0, "states_at_fermi_level_with_spin_orbit_per_eV_per_atom": 0.12, "dimensions_of_bonding": 3, "is_polar": true, "nearest_neighbours_Å": {"Ni–As": 2.37, "Pd–As": 2.47, "Zr–As": 2.61, "Hf–As": 2.76}, "neighbours": {"Hf": "5 As (2 at 2.76, 2 at 2.86 and 1 at 2.88 Å), 2 Ni at 2.84 and 3.05 Å, 4 Pd (2 at 2.88 and 2 at 2.98 Å) and 2 Zr at 3.44 Å [1 more As at 3.81 Å]", "Zr1": "5 As (3 at 2.74 and 2 at 2.76 Å), 2 Pd at 2.92 and 3.14 Å, 4 Ni (2 at 2.93 and 2 at 2.98 Å), 2 Zr at 3.36 and 3.45 Å and 2 Hf at 3.44 Å [1 more As at 3.72 Å]", "Zr2": "5 As (1 at 2.61, 2 at 2.69 and 2 at 2.74 Å), 4 Ni (2 at 2.95 and 2 at 3.10 Å), 2 Pd at 3.03 and 3.25 Å and 2 Zr at 3.36 and 3.45 Å [1 more As at 3.62 Å]", "Ni1 and Ni2": "4 As at 2.37 to 2.65 Å, 4 Zr at 2.93 to 3.10 Å, 2 Pd at 2.74 to 2.97 Å and 1 Hf at 2.84 to 3.05 Å [NiAs₄ tetrahedron, uneven bonds, angles 93 to 118°]", "Pd1 and Pd2": "4 As at 2.47 to 2.59 Å, 2 Ni at 2.74 to 2.97 Å, 2 Hf at 2.88 to 2.98 Å and 2 Zr at 2.92 to 3.25 Å", "As1": "2 Ni at 2.45 and 2.56 Å, 2 Pd at 2.54 Å and 4 Zr (2 at 2.69 and 2 at 2.76 Å)", "As2": "2 Ni at 2.45 and 2.65 Å, 2 Pd at 2.54 Å, 4 Zr at 2.74 Å and 1 Hf at 2.88 Å", "As3 and As4": "2 Ni at 2.37 to 2.45 Å, 2 Pd at 2.47 to 2.59 Å, 1 Zr at 2.61 to 2.74 Å and 2 Hf at 2.76 to 2.86 Å"}, "shortest_distances_of_other_pairs_Å": {"Hf–Hf": 3.85, "Ni–Ni": 3.85, "Pd–Pd": 3.85}, "lowest_mixture_of_other_formulas": [{"formula": "Zr2Ni3As3", "space_group": "Pnma", "share_of_atoms": 0.485, "formation_energy_eV_per_atom": -0.861, "structure_is_from": "OQMD"}, {"formula": "Hf3Pd4As4", "space_group": "Pm", "share_of_atoms": 0.302, "formation_energy_eV_per_atom": -0.847, "structure_is_from": "OQMD"}, {"formula": "Zr3Pd4As4", "space_group": "Pm", "share_of_atoms": 0.127, "formation_energy_eV_per_atom": -0.934, "structure_is_from": "OQMD"}, {"formula": "ZrAs", "space_group": "P6_3/mmc", "share_of_atoms": 0.052, "formation_energy_eV_per_atom": -1.332, "structure_is_from": "the Materials Project"}, {"formula": "HfPd3", "space_group": "P6_3/mmc", "share_of_atoms": 0.035, "formation_energy_eV_per_atom": -0.881, "structure_is_from": "the Materials Project"}], "energy_above_that_mixture_meV_per_atom": 36}, "notes_on_the_results": {"notes": ["Through its 5 As, Hf shares edges with 2 Hf, 2 Zr, 2 Ni and 4 Pd, and corners with 4 Zr, 6 Ni and 2 Pd. Through its 5 As, Zr1 shares edges with 2 Hf, 4 Zr, 4 Ni and 2 Pd, and corners with 4 Zr (Zr–As–Zr 139 to 141°), 2 Ni and 6 Pd. Through its 5 As, Zr2 shares edges with 4 Zr, 4 Ni and 2 Pd, and corners with 4 Hf, 4 Zr (Zr–As–Zr 139 to 141°), 2 Ni and 6 Pd. Through its 4 As, each Ni shares edges with 1 Hf, 4 Zr and 2 Pd, and corners with 3 Hf, 2 Zr, 4 Ni (Ni–As–Ni 104 to 122°) and 4 Pd. Through its 4 As, Pd1 shares edges with 2 Hf, 2 Zr and 2 Ni, and corners with 6 Zr, 4 Ni and 4 Pd (Pd–As–Pd 98 to 115°). Through its 4 As, Pd2 shares edges with 2 Hf, 2 Zr and 2 Ni, and corners with 2 Hf, 6 Zr, 4 Ni and 4 Pd (Pd–As–Pd 99 to 115°).", "No lower state came from starting with parallel spins.", "It has no gap, as the valence and conduction bands overlap, by at least 0.43 eV.", "With spin–orbit coupling it has no gap, as the valence and conduction bands overlap by at least 0.40 eV. Without it there is none, as they overlap by at least 0.43 eV. The two overlaps come from different k-points, so a change in them needn't all be the coupling's."]}, "run_times": {"relaxation_and_ground_state": ["The learned potential PET-OMat, first guess at the structure, which DFT may not use (11 atoms): 14 s on 4 vCPUs (AMD EPYC).", "r²SCAN single point, 2 runs (11 atoms): 20 s (168 k-points, light settings) and 40 s (54 k-points, spin-polarised) on 4 vCPUs (Intel Xeon).", "r²SCAN single point, 3 runs (11 atoms): from 8 s to 24 s (both of those: 168 k-points, spin-polarised, light settings) on 16 vCPUs, summing to 46 s.", "r²SCAN relaxation (11 atoms, 210 k-points, 6 steps): 38 s on 16 vCPUs (Intel Xeon).", "r²SCAN single point with band energies, 3 runs (11 atoms, 240 k-points): from 20 s (bands at 30 k-points) to 48 s (bands at 335 k-points) on 16 vCPUs, summing to 1.8 min.", "r²SCAN single point with band energies (11 atoms, 240 k-points, bands at 10 k-points): 51 s on 4 vCPUs (Intel Xeon).", "r²SCAN single point with density of states (11 atoms, 96 k-points, 768-point k-mesh for the density of states): 23 s on 16 vCPUs (Intel Xeon).", "r²SCAN+SOC single point with density of states (11 atoms, 96 k-points, 768-point k-mesh for the density of states): 1.9 min on 16 vCPUs (Intel Xeon).", "r²SCAN+SOC single point with band energies (11 atoms, 96 k-points, bands at 15 k-points): 73 s on 16 vCPUs (Intel Xeon).", "Together these used 1.9 vCPU-hours."]}}